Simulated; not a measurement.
{"material": "amorphous HfTiO₄ on 4H-SiC", "family": "amorphous insulators on GaN and silicon carbide", "design": {"channel": "4H-SiC", "host": "Hf", "guest": "Ti", "share": 0.5, "nitrogen": 0}, "what": "one periodic stack of amorphous HfTiO₄ and 4H-SiC(0001), with two interfaces", "formula": "Hf16Ti16C120H24O76Si120", "method": "Quenched from the melt with the learned potential PET-MAD, and partly relaxed in r²SCAN with the channel's inner planes held. The barriers use this stack's line-up, HSE06 edges for the channel, and dielectric-dependent PBE0 edges for the vibrating glass. The channel is two mirrored halves, whose backs are capped with hydrogen and face each other across a gap.", "check_against_measurements": {"summary": "Barriers for holes were compared with 18 photoemission values from three groups, mostly of simple oxides on GaN. A change of insulator within one group's values was 0.63 eV off, against 1.03 eV for predicting no change, but among the metal oxides alone it was hardly better than predicting no change. Barriers for electrons failed the same check (1.6 eV off, no better than no change), and oxynitrides, the interface's own dipole and the other properties are unchecked.", "properties": {"barrier for holes": {"bar": "missed, with an error in a change of 0.63 eV, where 0.5 was allowed and predicting no change gives 1.03", "least_change_taken_as_resolved": "0.65 eV"}}, "failed": {"barrier for electrons": "an error in a change of 1.63 eV, against a bar of 0.50 and 1.60 for predicting no change"}}, "known_limit": "Against 12 measured cases on GaN and SiC, ten of this method's conduction edges were within about 0.8 eV, as often high as low. MgO's was about 3 eV too low, and that of an oxide of Al and Ti 1.5 eV too high. So a change in the barrier for electrons between insulators was no better than predicting none.", "caveats": ["By our own rule, a cell is partly crystallised if its cations' strongest Bragg peak is over half a perfect crystal's. Glassy ones have 0.15 to 0.4 of it, and some lie between.", "The hybrid's gaps of these glasses can miss those of real films by about 2 eV either way. Silica's is 9.9 eV against a measured 8.9 (Afanas'ev and Stesmans, 2000), and MgO's barriers on GaN are 2.3 eV for holes and 0.1 for electrons, against a measured 1.2 and 2.8 (Supardan and colleagues, 2019)."], "against_photoemission": "This very pair wasn't compared. In the check's Al₂Hf₂O₇ on 4H-SiC, the insulator's conduction edge over the channel's valence edge is 0.24 eV below one group's measured value, and the barrier for holes is 1.01 eV above one group's measured value. In the check's HfO₂ on 4H-SiC, the insulator's conduction edge over the channel's valence edge is 0.23 eV above one group's measured value, and the barrier for holes is 0.57 eV above one group's measured value. This design may miss by another amount.", "quench_ps": 13.8, "partly_crystallised": false, "strongest_bragg_peak_of_the_cations": 0.329, "barriers_ev": {"electrons": 0.423, "holes": 1.569}, "r2scan_gap_at_one_k_point_ev": 2.077, "largest_force_left_ev_angstrom": 0.607, "structure_from_learned_potential": {"lattice_angstrom": [[9.228, 5.328, 0.0], [-9.228, 5.328, 0.0], [0.0, 0.0, 45.39]], "sites_fractional": [["Si", 0.9999, 0.4995, 0.6046], ["Si", 0.1635, 0.839, 0.6032], ["Si", 0.9944, 0.0002, 0.604], ["Si", 0.1672, 0.336, 0.605], ["Si", 0.3337, 0.6709, 0.6045], ["Si", 0.3333, 0.1707, 0.6023], ["Si", 0.4996, 0.4976, 0.605], ["Si", 0.6652, 0.8389, 0.6048], ["Si", 0.4951, 0.0016, 0.6033], ["Si", 0.6667, 0.3337, 0.6038], ["Si", 0.8311, 0.6648, 0.603], ["Si", 0.8337, 0.1669, 0.6035], ["C", 0.1657, 0.67, 0.5911], ["C", 0.3307, 0.0025, 0.589], ["C", 0.1635, 0.1676, 0.5906], ["C", 0.334, 0.5023, 0.5911], ["C", 0.4989, 0.836, 0.59], ["C", 0.5009, 0.3349, 0.5892], ["C", 0.6642, 0.6684, 0.5914], ["C", 0.8309, 0.0, 0.5894], ["C", 0.6655, 0.1667, 0.5904], ["C", 0.8338, 0.4999, 0.5899], ["C", 0.9959, 0.834, 0.5896], ["C", 0.001, 0.3345, 0.5902], ["Si", 0.1665, 0.6671, 0.5488], ["Si", 0.3329, 0.0003, 0.5479], ["Si", 0.1657, 0.1669, 0.5486], ["Si", 0.3335, 0.5003, 0.5489], ["Si", 0.5, 0.8337, 0.5484], ["Si", 0.5003, 0.3338, 0.5481], ["Si", 0.6658, 0.667, 0.5489], ["Si", 0.8327, 0.9997, 0.5482], ["Si", 0.6664, 0.1666, 0.5485], ["Si", 0.8336, 0.4998, 0.5484], ["Si", 0.9992, 0.8335, 0.5482], ["Si", 0.0004, 0.3335, 0.5486], ["C", 0.1667, 0.5, 0.5345], ["C", 0.3333, 0.8333, 0.5345], ["C", 0.1667, 1.0, 0.5345], ["C", 0.3333, 0.3333, 0.5345], ["C", 0.5, 0.6667, 0.5345], ["C", 0.5, 0.1667, 0.5345], ["C", 0.6667, 0.5, 0.5345], ["C", 0.8333, 0.8333, 0.5345], ["C", 0.6667, 1.0, 0.5345], ["C", 0.8333, 0.3333, 0.5345], ["C", 0.0, 0.6667, 0.5345], ["C", 0.0, 0.1667, 0.5345], ["Si", 0.1667, 0.5, 0.4928], ["Si", 0.3333, 0.8333, 0.4928], ["Si", 0.1667, 1.0, 0.4928], ["Si", 0.3333, 0.3333, 0.4928], ["Si", 0.5, 0.6667, 0.4928], ["Si", 0.5, 0.1667, 0.4928], ["Si", 0.6667, 0.5, 0.4928], ["Si", 0.8333, 0.8333, 0.4928], ["Si", 0.6667, 1.0, 0.4928], ["Si", 0.8333, 0.3333, 0.4928], ["Si", 0.0, 0.6667, 0.4928], ["Si", 0.0, 0.1667, 0.4928], ["C", 0.1667, 0.6667, 0.4789], ["C", 0.3333, 0.0, 0.4789], ["C", 0.1667, 0.1667, 0.4789], ["C", 0.3333, 0.5, 0.4789], ["C", 0.5, 0.8333, 0.4789], ["C", 0.5, 0.3333, 0.4789], ["C", 0.6667, 0.6667, 0.4789], ["C", 0.8333, 0.0, 0.4789], ["C", 0.6667, 0.1667, 0.4789], ["C", 0.8333, 0.5, 0.4789], ["C", 0.0, 0.8333, 0.4789], ["C", 0.0, 0.3333, 0.4789], ["Si", 0.1667, 0.6667, 0.4373], ["Si", 0.3333, 0.0, 0.4373], ["Si", 0.1667, 0.1667, 0.4373], ["Si", 0.3333, 0.5, 0.4373], ["Si", 0.5, 0.8333, 0.4373], ["Si", 0.5, 0.3333, 0.4373], ["Si", 0.6667, 0.6667, 0.4373], ["Si", 0.8333, 0.0, 0.4373], ["Si", 0.6667, 0.1667, 0.4373], ["Si", 0.8333, 0.5, 0.4373], ["Si", 0.0, 0.8333, 0.4373], ["Si", 0.0, 0.3333, 0.4373], ["C", 1.0, 0.5, 0.4236], ["C", 0.1667, 0.8333, 0.4236], ["C", 0.0, 0.0, 0.4236], ["C", 0.1667, 0.3333, 0.4236], ["C", 0.3333, 0.6667, 0.4236], ["C", 0.3333, 0.1667, 0.4236], ["C", 0.5, 0.5, 0.4236], ["C", 0.6667, 0.8333, 0.4236], ["C", 0.5, 1.0, 0.4236], ["C", 0.6667, 0.3333, 0.4236], ["C", 0.8333, 0.6667, 0.4236], ["C", 0.8333, 0.1667, 0.4236], ["Si", 1.0, 0.5, 0.3819], ["Si", 0.1667, 0.8333, 0.3819], ["Si", 0.0, 0.0, 0.3819], ["Si", 0.1667, 0.3333, 0.3819], ["Si", 0.3333, 0.6667, 0.3819], ["Si", 0.3333, 0.1667, 0.3819], ["Si", 0.5, 0.5, 0.3819], ["Si", 0.6667, 0.8333, 0.3819], ["Si", 0.5, 1.0, 0.3819], ["Si", 0.6667, 0.3333, 0.3819], ["Si", 0.8333, 0.6667, 0.3819], ["Si", 0.8333, 0.1667, 0.3819], ["C", 0.1667, 0.6667, 0.368], ["C", 0.3333, 0.0, 0.368], ["C", 0.1667, 0.1667, 0.368], ["C", 0.3333, 0.5, 0.368], ["C", 0.5, 0.8333, 0.368], ["C", 0.5, 0.3333, 0.368], ["C", 0.6667, 0.6667, 0.368], ["C", 0.8333, 0.0, 0.368], ["C", 0.6667, 0.1667, 0.368], ["C", 0.8333, 0.5, 0.368], ["C", 0.0, 0.8333, 0.368], ["C", 0.0, 0.3333, 0.368], ["H", 0.1667, 0.6667, 0.3444], ["H", 0.3333, 0.0, 0.3444], ["H", 0.1667, 0.1667, 0.3444], ["H", 0.3333, 0.5, 0.3444], ["H", 0.5, 0.8333, 0.3444], ["H", 0.5, 0.3333, 0.3444], ["H", 0.6667, 0.6667, 0.3444], ["H", 0.8333, 0.0, 0.3444], ["H", 0.6667, 0.1667, 0.3444], ["H", 0.8333, 0.5, 0.3444], ["H", 0.0, 0.8333, 0.3444], ["H", 0.0, 0.3333, 0.3444], ["Si", 0.9981, 0.5002, 0.9993], ["Si", 0.1631, 0.8355, 0.9996], ["Si", 0.9993, 0.0074, 0.9985], ["Si", 0.1623, 0.3365, 0.9988], ["Si", 0.3311, 0.6691, 0.9999], ["Si", 0.3302, 0.1705, 0.0003], ["Si", 0.5008, 0.5041, 0.0008], ["Si", 0.6653, 0.8349, 0.001], ["Si", 0.4956, 0.0043, 0.0001], ["Si", 0.664, 0.334, 0.9999], ["Si", 0.8346, 0.6697, 0.9996], ["Si", 0.8304, 0.1697, 0.9994], ["C", 0.164, 0.668, 0.0133], ["C", 0.329, 0.0021, 0.0139], ["C", 0.165, 0.1717, 0.0133], ["C", 0.331, 0.5021, 0.0132], ["C", 0.4971, 0.8364, 0.0135], ["C", 0.4992, 0.3358, 0.0137], ["C", 0.6682, 0.6692, 0.0143], ["C", 0.8318, 0.0033, 0.0132], ["C", 0.6639, 0.1681, 0.0137], ["C", 0.8319, 0.5005, 0.0131], ["C", 0.9992, 0.8389, 0.0129], ["C", 0.9974, 0.3352, 0.0138], ["Si", 0.1661, 0.6667, 0.0552], ["Si", 0.3323, 0.0001, 0.0554], ["Si", 0.1661, 0.1676, 0.0551], ["Si", 0.3325, 0.5001, 0.0552], ["Si", 0.4993, 0.8339, 0.0554], ["Si", 0.5001, 0.3337, 0.0555], ["Si", 0.6674, 0.6671, 0.0556], ["Si", 0.8335, 0.0008, 0.0551], ["Si", 0.6664, 0.1669, 0.0554], ["Si", 0.8331, 0.4998, 0.0552], ["Si", 1.0, 0.8347, 0.055], ["Si", 0.9997, 0.3337, 0.0553], ["C", 0.1667, 0.5, 0.0692], ["C", 0.3333, 0.8333, 0.0692], ["C", 0.1667, 1.0, 0.0692], ["C", 0.3333, 0.3333, 0.0692], ["C", 0.5, 0.6667, 0.0692], ["C", 0.5, 0.1667, 0.0692], ["C", 0.6667, 0.5, 0.0692], ["C", 0.8333, 0.8333, 0.0692], ["C", 0.6667, 1.0, 0.0692], ["C", 0.8333, 0.3333, 0.0692], ["C", 0.0, 0.6667, 0.0692], ["C", 0.0, 0.1667, 0.0692], ["Si", 0.1667, 0.5, 0.1109], ["Si", 0.3333, 0.8333, 0.1109], ["Si", 0.1667, 1.0, 0.1109], ["Si", 0.3333, 0.3333, 0.1109], ["Si", 0.5, 0.6667, 0.1109], ["Si", 0.5, 0.1667, 0.1109], ["Si", 0.6667, 0.5, 0.1109], ["Si", 0.8333, 0.8333, 0.1109], ["Si", 0.6667, 1.0, 0.1109], ["Si", 0.8333, 0.3333, 0.1109], ["Si", 0.0, 0.6667, 0.1109], ["Si", 0.0, 0.1667, 0.1109], ["C", 0.1667, 0.6667, 0.1248], ["C", 0.3333, 0.0, 0.1248], ["C", 0.1667, 0.1667, 0.1248], ["C", 0.3333, 0.5, 0.1248], ["C", 0.5, 0.8333, 0.1248], ["C", 0.5, 0.3333, 0.1248], ["C", 0.6667, 0.6667, 0.1248], ["C", 0.8333, 0.0, 0.1248], ["C", 0.6667, 0.1667, 0.1248], ["C", 0.8333, 0.5, 0.1248], ["C", 0.0, 0.8333, 0.1248], ["C", 0.0, 0.3333, 0.1248], ["Si", 0.1667, 0.6667, 0.1664], ["Si", 0.3333, 0.0, 0.1664], ["Si", 0.1667, 0.1667, 0.1664], ["Si", 0.3333, 0.5, 0.1664], ["Si", 0.5, 0.8333, 0.1664], ["Si", 0.5, 0.3333, 0.1664], ["Si", 0.6667, 0.6667, 0.1664], ["Si", 0.8333, 0.0, 0.1664], ["Si", 0.6667, 0.1667, 0.1664], ["Si", 0.8333, 0.5, 0.1664], ["Si", 0.0, 0.8333, 0.1664], ["Si", 0.0, 0.3333, 0.1664], ["C", 1.0, 0.5, 0.1802], ["C", 0.1667, 0.8333, 0.1802], ["C", 0.0, 0.0, 0.1802], ["C", 0.1667, 0.3333, 0.1802], ["C", 0.3333, 0.6667, 0.1802], ["C", 0.3333, 0.1667, 0.1802], ["C", 0.5, 0.5, 0.1802], ["C", 0.6667, 0.8333, 0.1802], ["C", 0.5, 1.0, 0.1802], ["C", 0.6667, 0.3333, 0.1802], ["C", 0.8333, 0.6667, 0.1802], ["C", 0.8333, 0.1667, 0.1802], ["Si", 1.0, 0.5, 0.2219], ["Si", 0.1667, 0.8333, 0.2219], ["Si", 0.0, 0.0, 0.2219], ["Si", 0.1667, 0.3333, 0.2219], ["Si", 0.3333, 0.6667, 0.2219], ["Si", 0.3333, 0.1667, 0.2219], ["Si", 0.5, 0.5, 0.2219], ["Si", 0.6667, 0.8333, 0.2219], ["Si", 0.5, 1.0, 0.2219], ["Si", 0.6667, 0.3333, 0.2219], ["Si", 0.8333, 0.6667, 0.2219], ["Si", 0.8333, 0.1667, 0.2219], ["C", 0.1667, 0.6667, 0.2358], ["C", 0.3333, 0.0, 0.2358], ["C", 0.1667, 0.1667, 0.2358], ["C", 0.3333, 0.5, 0.2358], ["C", 0.5, 0.8333, 0.2358], ["C", 0.5, 0.3333, 0.2358], ["C", 0.6667, 0.6667, 0.2358], ["C", 0.8333, 0.0, 0.2358], ["C", 0.6667, 0.1667, 0.2358], ["C", 0.8333, 0.5, 0.2358], ["C", 0.0, 0.8333, 0.2358], ["C", 0.0, 0.3333, 0.2358], ["H", 0.1667, 0.6667, 0.2594], ["H", 0.3333, 0.0, 0.2594], ["H", 0.1667, 0.1667, 0.2594], ["H", 0.3333, 0.5, 0.2594], ["H", 0.5, 0.8333, 0.2594], ["H", 0.5, 0.3333, 0.2594], ["H", 0.6667, 0.6667, 0.2594], ["H", 0.8333, 0.0, 0.2594], ["H", 0.6667, 0.1667, 0.2594], ["H", 0.8333, 0.5, 0.2594], ["H", 0.0, 0.8333, 0.2594], ["H", 0.0, 0.3333, 0.2594], ["O", 0.8383, 0.0192, 0.9125], ["Hf", 0.317, 0.0109, 0.6681], ["O", 0.1358, 0.8708, 0.6928], ["Ti", 0.7897, 0.773, 0.8888], ["O", 0.3363, 0.1767, 0.6384], ["O", 0.423, 0.5668, 0.8559], ["O", 0.9969, 0.7594, 0.7423], ["Hf", 0.8059, 0.7665, 0.734], ["O", 0.4713, 0.9928, 0.6393], ["O", 0.3597, 0.5272, 0.92], ["O", 0.8853, 0.9306, 0.6946], ["O", 0.288, 0.7511, 0.838], ["O", 0.3451, 0.6862, 0.6406], ["O", 0.6573, 0.1763, 0.9119], ["Hf", 0.9601, 0.8283, 0.6681], ["O", 0.6494, 0.6597, 0.9136], ["O", 0.689, 0.5768, 0.7498], ["O", 0.8321, 0.1815, 0.9634], ["Ti", 0.6589, 0.9852, 0.9], ["O", 0.18, 0.3446, 0.6415], ["O", 0.1472, 0.3414, 0.9626], ["O", 0.3793, 0.3952, 0.7479], ["O", 0.3737, 0.0176, 0.9109], ["Hf", 0.4758, 0.1287, 0.8683], ["O", 0.2259, 0.3763, 0.6947], ["O", 0.6868, 0.8615, 0.8715], ["Hf", 0.3308, 0.8481, 0.9362], ["O", 0.1626, 0.8267, 0.963], ["O", 0.7837, 0.478, 0.8089], ["Ti", 0.9679, 0.6703, 0.9336], ["O", 0.8306, 0.6578, 0.6394], ["O", 0.8682, 0.1284, 0.7501], ["O", 0.5288, 0.2504, 0.7686], ["O", 0.1679, 0.4632, 0.8812], ["O", 0.8146, 0.3327, 0.7627], ["O", 0.9204, 0.2459, 0.693], ["O", 0.5093, 0.5181, 0.965], ["Ti", 0.13, 0.7398, 0.7226], ["Hf", 0.7597, 0.2078, 0.7268], ["O", 0.6462, 0.3071, 0.8499], ["O", 0.6577, 0.3205, 0.9629], ["O", 0.8431, 0.4899, 0.9178], ["O", 0.5422, 0.9807, 0.8673], ["Hf", 0.1546, 0.4895, 0.9296], ["O", 0.1579, 0.9425, 0.7991], ["O", 0.4087, 0.9212, 0.6918], ["O", 0.2655, 0.0109, 0.8573], ["O", 0.0741, 0.4373, 0.8176], ["Hf", 0.5541, 0.3859, 0.7372], ["Ti", 0.2792, 0.9301, 0.8245], ["O", 0.4654, 0.0785, 0.8204], ["Ti", 0.8342, 0.0548, 0.6724], ["Ti", 0.813, 0.3207, 0.9351], ["O", 0.9748, 0.9886, 0.6402], ["Hf", 0.6556, 0.26, 0.8003], ["O", 0.8528, 0.6704, 0.9639], ["O", 0.0791, 0.5748, 0.701], ["O", 0.5026, 0.4776, 0.6411], ["O", 0.7641, 0.6523, 0.8593], ["Ti", 0.0579, 0.0209, 0.78], ["O", 0.5063, 0.4348, 0.6932], ["O", 0.3381, 0.1797, 0.9643], ["Hf", 0.9694, 0.2909, 0.7848], ["O", 0.4501, 0.2906, 0.8965], ["O", 0.0068, 0.4907, 0.6403], ["O", 0.0058, 0.0327, 0.9628], ["O", 0.8149, 0.6612, 0.6939], ["O", 0.5083, 0.8345, 0.919], ["O", 0.6283, 0.8121, 0.7415], ["O", 0.6716, 0.3407, 0.6395], ["O", 0.5901, 0.0296, 0.7468], ["O", 0.1554, 0.2322, 0.9087], ["Hf", 0.7101, 0.9594, 0.7755], ["O", 0.6842, 0.3412, 0.7054], ["O", 0.661, 0.8576, 0.6413], ["O", 0.7574, 0.1424, 0.8028], ["O", 0.3006, 0.7774, 0.7418], ["O", 0.1556, 0.8632, 0.6392], ["Ti", 0.4925, 0.8335, 0.6638], ["O", 0.1554, 0.6747, 0.9177], ["Ti", 0.7936, 0.5036, 0.847], ["Ti", 0.1366, 0.5515, 0.8486], ["O", 0.9644, 0.3134, 0.9184], ["O", 0.8609, 0.8877, 0.7726], ["O", 0.8422, 0.16, 0.6389], ["O", 0.3314, 0.6716, 0.9628], ["O", 0.1371, 0.1141, 0.7463], ["Ti", 0.5343, 0.669, 0.9413], ["O", 0.3079, 0.1706, 0.6907], ["O", 0.9527, 0.7922, 0.9083], ["O", 0.6536, 0.8192, 0.9653], ["O", 0.4785, 0.0107, 0.964], ["O", 0.4688, 0.7236, 0.6942], ["Ti", 0.2027, 0.3048, 0.735], ["O", 0.672, 0.0095, 0.6905], ["O", 0.1175, 0.3886, 0.7535], ["O", 0.9798, 0.5634, 0.8578], ["Hf", 0.0795, 0.4276, 0.6747], ["Ti", 0.4793, 0.8499, 0.7253], ["Hf", 0.4781, 0.2018, 0.9346], ["O", 0.9981, 0.498, 0.9625], ["Hf", 0.331, 0.405, 0.8864], ["O", 0.5773, 0.8269, 0.8071], ["Ti", 0.0029, 0.1554, 0.9337], ["Hf", 0.4999, 0.7777, 0.8457], ["O", 0.0346, 0.1507, 0.8], ["Ti", 0.3396, 0.3287, 0.6696], ["Hf", 0.6835, 0.4752, 0.6711]]}, "structure_after_r2scan": {"lattice_angstrom": [[9.228, 5.328, 0.0], [-9.228, 5.328, 0.0], [0.0, 0.0, 45.39]], "sites_fractional": [["Si", 0.9943, 0.4936, 0.6065], ["Si", 0.1671, 0.838, 0.6035], ["Si", 0.9957, 0.999, 0.6036], ["Si", 0.1645, 0.3353, 0.603], ["Si", 0.3332, 0.6667, 0.6041], ["Si", 0.3334, 0.1689, 0.6037], ["Si", 0.4952, 0.4966, 0.6031], ["Si", 0.6668, 0.836, 0.6042], ["Si", 0.4982, 0.999, 0.6035], ["Si", 0.6636, 0.3322, 0.6032], ["Si", 0.8334, 0.6639, 0.6033], ["Si", 0.8328, 0.1636, 0.6038], ["C", 0.1633, 0.6653, 0.5923], ["C", 0.3337, 0.0022, 0.5897], ["C", 0.1648, 0.1664, 0.5908], ["C", 0.3317, 0.5011, 0.5894], ["C", 0.4993, 0.833, 0.59], ["C", 0.4982, 0.3326, 0.5892], ["C", 0.6655, 0.6665, 0.5914], ["C", 0.8317, 0.9985, 0.5892], ["C", 0.6657, 0.1654, 0.5906], ["C", 0.8327, 0.4978, 0.5901], ["C", 0.9985, 0.8334, 0.5898], ["C", 0.997, 0.3326, 0.59], ["Si", 0.1655, 0.6657, 0.5492], ["Si", 0.3336, 0.0007, 0.5482], ["Si", 0.1663, 0.1664, 0.5486], ["Si", 0.3331, 0.5004, 0.5482], ["Si", 0.5, 0.8332, 0.5484], ["Si", 0.4995, 0.3329, 0.548], ["Si", 0.6664, 0.6668, 0.5488], ["Si", 0.8329, 0.9996, 0.5481], ["Si", 0.6665, 0.1663, 0.5486], ["Si", 0.8338, 0.4994, 0.5485], ["Si", 0.9997, 0.8334, 0.5483], ["Si", 0.9991, 0.3335, 0.5485], ["C", 0.1667, 0.5, 0.5345], ["C", 0.3333, 0.8333, 0.5345], ["C", 0.1667, 1.0, 0.5345], ["C", 0.3333, 0.3333, 0.5345], ["C", 0.5, 0.6667, 0.5345], ["C", 0.5, 0.1667, 0.5345], ["C", 0.6667, 0.5, 0.5345], ["C", 0.8333, 0.8333, 0.5345], ["C", 0.6667, 1.0, 0.5345], ["C", 0.8333, 0.3333, 0.5345], ["C", 0.0, 0.6667, 0.5345], ["C", 0.0, 0.1667, 0.5345], ["Si", 0.1667, 0.5, 0.4928], ["Si", 0.3333, 0.8333, 0.4928], ["Si", 0.1667, 1.0, 0.4928], ["Si", 0.3333, 0.3333, 0.4928], ["Si", 0.5, 0.6667, 0.4928], ["Si", 0.5, 0.1667, 0.4928], ["Si", 0.6667, 0.5, 0.4928], ["Si", 0.8333, 0.8333, 0.4928], ["Si", 0.6667, 1.0, 0.4928], ["Si", 0.8333, 0.3333, 0.4928], ["Si", 0.0, 0.6667, 0.4928], ["Si", 0.0, 0.1667, 0.4928], ["C", 0.1667, 0.6667, 0.4789], ["C", 0.3333, 0.0, 0.4789], ["C", 0.1667, 0.1667, 0.4789], ["C", 0.3333, 0.5, 0.4789], ["C", 0.5, 0.8333, 0.4789], ["C", 0.5, 0.3333, 0.4789], ["C", 0.6667, 0.6667, 0.4789], ["C", 0.8333, 0.0, 0.4789], ["C", 0.6667, 0.1667, 0.4789], ["C", 0.8333, 0.5, 0.4789], ["C", 0.0, 0.8333, 0.4789], ["C", 0.0, 0.3333, 0.4789], ["Si", 0.1667, 0.6667, 0.4373], ["Si", 0.3333, 0.0, 0.4373], ["Si", 0.1667, 0.1667, 0.4373], ["Si", 0.3333, 0.5, 0.4373], ["Si", 0.5, 0.8333, 0.4373], ["Si", 0.5, 0.3333, 0.4373], ["Si", 0.6667, 0.6667, 0.4373], ["Si", 0.8333, 0.0, 0.4373], ["Si", 0.6667, 0.1667, 0.4373], ["Si", 0.8333, 0.5, 0.4373], ["Si", 0.0, 0.8333, 0.4373], ["Si", 0.0, 0.3333, 0.4373], ["C", 1.0, 0.5, 0.4236], ["C", 0.1667, 0.8333, 0.4236], ["C", 0.0, 0.0, 0.4236], ["C", 0.1667, 0.3333, 0.4236], ["C", 0.3333, 0.6667, 0.4236], ["C", 0.3333, 0.1667, 0.4236], ["C", 0.5, 0.5, 0.4236], ["C", 0.6667, 0.8333, 0.4236], ["C", 0.5, 1.0, 0.4236], ["C", 0.6667, 0.3333, 0.4236], ["C", 0.8333, 0.6667, 0.4236], ["C", 0.8333, 0.1667, 0.4236], ["Si", 1.0, 0.5, 0.3819], ["Si", 0.1667, 0.8333, 0.3819], ["Si", 0.0, 0.0, 0.3819], ["Si", 0.1667, 0.3333, 0.3819], ["Si", 0.3333, 0.6667, 0.3819], ["Si", 0.3333, 0.1667, 0.3819], ["Si", 0.5, 0.5, 0.3819], ["Si", 0.6667, 0.8333, 0.3819], ["Si", 0.5, 1.0, 0.3819], ["Si", 0.6667, 0.3333, 0.3819], ["Si", 0.8333, 0.6667, 0.3819], ["Si", 0.8333, 0.1667, 0.3819], ["C", 0.1667, 0.6667, 0.368], ["C", 0.3333, 0.0, 0.368], ["C", 0.1667, 0.1667, 0.368], ["C", 0.3333, 0.5, 0.368], ["C", 0.5, 0.8333, 0.368], ["C", 0.5, 0.3333, 0.368], ["C", 0.6667, 0.6667, 0.368], ["C", 0.8333, 0.0, 0.368], ["C", 0.6667, 0.1667, 0.368], ["C", 0.8333, 0.5, 0.368], ["C", 0.0, 0.8333, 0.368], ["C", 0.0, 0.3333, 0.368], ["H", 0.1667, 0.6667, 0.3444], ["H", 0.3333, 0.0, 0.3444], ["H", 0.1667, 0.1667, 0.3444], ["H", 0.3333, 0.5, 0.3444], ["H", 0.5, 0.8333, 0.3444], ["H", 0.5, 0.3333, 0.3444], ["H", 0.6667, 0.6667, 0.3444], ["H", 0.8333, 0.0, 0.3444], ["H", 0.6667, 0.1667, 0.3444], ["H", 0.8333, 0.5, 0.3444], ["H", 0.0, 0.8333, 0.3444], ["H", 0.0, 0.3333, 0.3444], ["Si", 0.0004, 0.498, 0.9995], ["Si", 0.1653, 0.8325, 0.9995], ["Si", 0.0011, 0.0039, 0.9989], ["Si", 0.1639, 0.3333, 0.9993], ["Si", 0.3328, 0.6655, 0.0001], ["Si", 0.3319, 0.1676, 0.0004], ["Si", 0.5023, 0.5008, 0.0015], ["Si", 0.6673, 0.8315, 0.0006], ["Si", 0.4973, 0.0012, 0.0004], ["Si", 0.6657, 0.3312, 0.9999], ["Si", 0.8364, 0.6666, 0.9997], ["Si", 0.8324, 0.1674, 0.9999], ["C", 0.1661, 0.6659, 0.0134], ["C", 0.3305, 0.9996, 0.0139], ["C", 0.1667, 0.1689, 0.0135], ["C", 0.3325, 0.4993, 0.0135], ["C", 0.4994, 0.8338, 0.0133], ["C", 0.5008, 0.333, 0.0139], ["C", 0.6699, 0.6667, 0.0145], ["C", 0.833, 0.0004, 0.0132], ["C", 0.6652, 0.1656, 0.0138], ["C", 0.8332, 0.4979, 0.0131], ["C", 0.0009, 0.8359, 0.0129], ["C", 0.9993, 0.333, 0.0141], ["Si", 0.1664, 0.6663, 0.0552], ["Si", 0.3323, 0.9996, 0.0554], ["Si", 0.1665, 0.1671, 0.0552], ["Si", 0.3326, 0.4995, 0.0553], ["Si", 0.4997, 0.8334, 0.0552], ["Si", 0.5004, 0.3332, 0.0555], ["Si", 0.6678, 0.6667, 0.0556], ["Si", 0.8334, 0.0001, 0.0551], ["Si", 0.6664, 0.1664, 0.0554], ["Si", 0.8331, 0.4992, 0.0551], ["Si", 0.0003, 0.8342, 0.055], ["Si", 0.9999, 0.3333, 0.0554], ["C", 0.1667, 0.5, 0.0692], ["C", 0.3333, 0.8333, 0.0692], ["C", 0.1667, 1.0, 0.0692], ["C", 0.3333, 0.3333, 0.0692], ["C", 0.5, 0.6667, 0.0692], ["C", 0.5, 0.1667, 0.0692], ["C", 0.6667, 0.5, 0.0692], ["C", 0.8333, 0.8333, 0.0692], ["C", 0.6667, 1.0, 0.0692], ["C", 0.8333, 0.3333, 0.0692], ["C", 0.0, 0.6667, 0.0692], ["C", 0.0, 0.1667, 0.0692], ["Si", 0.1667, 0.5, 0.1109], ["Si", 0.3333, 0.8333, 0.1109], ["Si", 0.1667, 1.0, 0.1109], ["Si", 0.3333, 0.3333, 0.1109], ["Si", 0.5, 0.6667, 0.1109], ["Si", 0.5, 0.1667, 0.1109], ["Si", 0.6667, 0.5, 0.1109], ["Si", 0.8333, 0.8333, 0.1109], ["Si", 0.6667, 1.0, 0.1109], ["Si", 0.8333, 0.3333, 0.1109], ["Si", 0.0, 0.6667, 0.1109], ["Si", 0.0, 0.1667, 0.1109], ["C", 0.1667, 0.6667, 0.1248], ["C", 0.3333, 0.0, 0.1248], ["C", 0.1667, 0.1667, 0.1248], ["C", 0.3333, 0.5, 0.1248], ["C", 0.5, 0.8333, 0.1248], ["C", 0.5, 0.3333, 0.1248], ["C", 0.6667, 0.6667, 0.1248], ["C", 0.8333, 0.0, 0.1248], ["C", 0.6667, 0.1667, 0.1248], ["C", 0.8333, 0.5, 0.1248], ["C", 0.0, 0.8333, 0.1248], ["C", 0.0, 0.3333, 0.1248], ["Si", 0.1667, 0.6667, 0.1664], ["Si", 0.3333, 0.0, 0.1664], ["Si", 0.1667, 0.1667, 0.1664], ["Si", 0.3333, 0.5, 0.1664], ["Si", 0.5, 0.8333, 0.1664], ["Si", 0.5, 0.3333, 0.1664], ["Si", 0.6667, 0.6667, 0.1664], ["Si", 0.8333, 0.0, 0.1664], ["Si", 0.6667, 0.1667, 0.1664], ["Si", 0.8333, 0.5, 0.1664], ["Si", 0.0, 0.8333, 0.1664], ["Si", 0.0, 0.3333, 0.1664], ["C", 1.0, 0.5, 0.1802], ["C", 0.1667, 0.8333, 0.1802], ["C", 0.0, 0.0, 0.1802], ["C", 0.1667, 0.3333, 0.1802], ["C", 0.3333, 0.6667, 0.1802], ["C", 0.3333, 0.1667, 0.1802], ["C", 0.5, 0.5, 0.1802], ["C", 0.6667, 0.8333, 0.1802], ["C", 0.5, 1.0, 0.1802], ["C", 0.6667, 0.3333, 0.1802], ["C", 0.8333, 0.6667, 0.1802], ["C", 0.8333, 0.1667, 0.1802], ["Si", 1.0, 0.5, 0.2219], ["Si", 0.1667, 0.8333, 0.2219], ["Si", 0.0, 0.0, 0.2219], ["Si", 0.1667, 0.3333, 0.2219], ["Si", 0.3333, 0.6667, 0.2219], ["Si", 0.3333, 0.1667, 0.2219], ["Si", 0.5, 0.5, 0.2219], ["Si", 0.6667, 0.8333, 0.2219], ["Si", 0.5, 1.0, 0.2219], ["Si", 0.6667, 0.3333, 0.2219], ["Si", 0.8333, 0.6667, 0.2219], ["Si", 0.8333, 0.1667, 0.2219], ["C", 0.1667, 0.6667, 0.2358], ["C", 0.3333, 0.0, 0.2358], ["C", 0.1667, 0.1667, 0.2358], ["C", 0.3333, 0.5, 0.2358], ["C", 0.5, 0.8333, 0.2358], ["C", 0.5, 0.3333, 0.2358], ["C", 0.6667, 0.6667, 0.2358], ["C", 0.8333, 0.0, 0.2358], ["C", 0.6667, 0.1667, 0.2358], ["C", 0.8333, 0.5, 0.2358], ["C", 0.0, 0.8333, 0.2358], ["C", 0.0, 0.3333, 0.2358], ["H", 0.1667, 0.6667, 0.2594], ["H", 0.3333, 0.0, 0.2594], ["H", 0.1667, 0.1667, 0.2594], ["H", 0.3333, 0.5, 0.2594], ["H", 0.5, 0.8333, 0.2594], ["H", 0.5, 0.3333, 0.2594], ["H", 0.6667, 0.6667, 0.2594], ["H", 0.8333, 0.0, 0.2594], ["H", 0.6667, 0.1667, 0.2594], ["H", 0.8333, 0.5, 0.2594], ["H", 0.0, 0.8333, 0.2594], ["H", 0.0, 0.3333, 0.2594], ["O", 0.8469, 0.0247, 0.9144], ["Hf", 0.3513, 0.0155, 0.6697], ["O", 0.1706, 0.8942, 0.6931], ["Ti", 0.7878, 0.7297, 0.8871], ["O", 0.3419, 0.1745, 0.6406], ["O", 0.439, 0.5537, 0.8567], ["O", 0.0545, 0.7536, 0.7411], ["Hf", 0.847, 0.7361, 0.7324], ["O", 0.4851, 0.9865, 0.6399], ["O", 0.3651, 0.5164, 0.9208], ["O", 0.8914, 0.9057, 0.6931], ["O", 0.3182, 0.7368, 0.8357], ["O", 0.3454, 0.6738, 0.6406], ["O", 0.6609, 0.1611, 0.9129], ["Hf", 0.9918, 0.8306, 0.6668], ["O", 0.6481, 0.629, 0.9136], ["O", 0.7291, 0.5412, 0.7441], ["O", 0.8358, 0.1793, 0.964], ["Ti", 0.669, 0.9679, 0.9007], ["O", 0.1616, 0.3465, 0.6384], ["O", 0.1503, 0.3354, 0.9629], ["O", 0.4223, 0.3762, 0.7433], ["O", 0.3821, 0.0064, 0.9105], ["Hf", 0.5017, 0.1184, 0.8705], ["O", 0.2692, 0.3577, 0.6903], ["O", 0.7032, 0.8404, 0.8737], ["Hf", 0.3367, 0.8385, 0.9364], ["O", 0.167, 0.8208, 0.963], ["O", 0.7748, 0.4242, 0.8067], ["Ti", 0.9728, 0.6593, 0.9347], ["O", 0.848, 0.66, 0.6394], ["O", 0.9085, 0.0985, 0.7489], ["O", 0.5741, 0.2138, 0.7585], ["O", 0.1815, 0.4562, 0.8809], ["O", 0.8641, 0.3082, 0.7616], ["O", 0.9544, 0.2218, 0.6917], ["O", 0.5114, 0.5108, 0.9657], ["Ti", 0.1913, 0.7494, 0.7191], ["Hf", 0.7977, 0.1755, 0.7264], ["O", 0.6792, 0.2961, 0.8575], ["O", 0.6611, 0.3149, 0.9629], ["O", 0.8498, 0.4812, 0.9184], ["O", 0.5611, 0.9649, 0.867], ["Hf", 0.1628, 0.4853, 0.9298], ["O", 0.2088, 0.9274, 0.7945], ["O", 0.411, 0.8892, 0.6927], ["O", 0.3025, 0.0046, 0.8535], ["O", 0.1128, 0.4111, 0.8167], ["Hf", 0.5841, 0.3509, 0.7293], ["Ti", 0.325, 0.921, 0.8218], ["O", 0.5105, 0.0676, 0.8173], ["Ti", 0.8419, 0.0309, 0.6696], ["Ti", 0.8167, 0.3093, 0.9352], ["O", 0.9782, 0.9865, 0.6401], ["Hf", 0.6894, 0.2213, 0.7926], ["O", 0.8559, 0.6647, 0.964], ["O", 0.1323, 0.5804, 0.6983], ["O", 0.4745, 0.4761, 0.6386], ["O", 0.7665, 0.6159, 0.8567], ["Ti", 0.1024, 0.9963, 0.7751], ["O", 0.6006, 0.4613, 0.6867], ["O", 0.3405, 0.1741, 0.9644], ["Hf", 0.0154, 0.2641, 0.7837], ["O", 0.4565, 0.2785, 0.8974], ["O", 0.9803, 0.4739, 0.6438], ["O", 0.0106, 0.0268, 0.9632], ["O", 0.8931, 0.6573, 0.6935], ["O", 0.5123, 0.819, 0.9193], ["O", 0.6626, 0.781, 0.7413], ["O", 0.6606, 0.3369, 0.6388], ["O", 0.6317, 0.0016, 0.7496], ["O", 0.1647, 0.2248, 0.9093], ["Hf", 0.7533, 0.93, 0.7755], ["O", 0.7488, 0.3238, 0.7033], ["O", 0.6677, 0.8533, 0.6409], ["O", 0.8054, 0.1178, 0.8017], ["O", 0.3448, 0.7583, 0.742], ["O", 0.1723, 0.8667, 0.6393], ["Ti", 0.4949, 0.8123, 0.6636], ["O", 0.1607, 0.6676, 0.9179], ["Ti", 0.8072, 0.4741, 0.8444], ["Ti", 0.1616, 0.5357, 0.8462], ["O", 0.9741, 0.3107, 0.9188], ["O", 0.9031, 0.8576, 0.771], ["O", 0.8364, 0.1485, 0.6394], ["O", 0.3335, 0.6644, 0.9631], ["O", 0.1798, 0.0931, 0.7412], ["Ti", 0.5423, 0.6581, 0.941], ["O", 0.423, 0.1972, 0.6939], ["O", 0.9537, 0.7738, 0.9073], ["O", 0.659, 0.8117, 0.9649], ["O", 0.48, 0.0045, 0.9641], ["O", 0.4973, 0.7064, 0.6926], ["Ti", 0.2436, 0.2842, 0.7311], ["O", 0.689, 0.9937, 0.6927], ["O", 0.1574, 0.3626, 0.7508], ["O", 0.0009, 0.5451, 0.8519], ["Hf", 0.1055, 0.4111, 0.6739], ["Ti", 0.5225, 0.8281, 0.7258], ["Hf", 0.4804, 0.1894, 0.9356], ["O", 0.0033, 0.4955, 0.9628], ["Hf", 0.3424, 0.3936, 0.8875], ["O", 0.6188, 0.8061, 0.808], ["Ti", 0.0145, 0.1537, 0.9346], ["Hf", 0.5251, 0.7616, 0.8452], ["O", 0.0834, 0.1238, 0.7969], ["Ti", 0.4192, 0.3482, 0.6692], ["Hf", 0.7815, 0.4668, 0.6711]]}, "definitions": "The barrier for holes is the channel's valence edge less the insulator's, and that for electrons is the insulator's conduction edge less the channel's. By our own rule, the glass's valence edge passes over one filled level for every 20 anions, which in oxides usually puts it 0.2 to 0.7 eV under the highest, and with nitrogen can put it further. Its conduction edge passes over up to as many empty levels that are spread over fewer than ten atoms.", "run_times": ["r²SCAN and HSE06 on the channel's crystal (8 atoms): 8 s on 16 vCPUs (Intel Xeon).", "melt, quench and vibrations of the glass with PET-MAD, 6 runs (102 atoms): 2,140 to 2,190 s each on 4 vCPUs (AMD EPYC).", "r²SCAN relaxation of the glass in the DFT code, 6 runs (102 atoms): 198 to 529 s each on 16 vCPUs (AMD EPYC, Intel Xeon).", "levels of the glass in the DFT code, once with HSE06 and twice with dielectric-dependent PBE0, 6 runs (102 atoms): 435 to 1,007 s each on 16 vCPUs (AMD EPYC, Intel Xeon).", "melt and quench of the insulator on the channel with PET-MAD, 10 runs (276 atoms): 799 to 1,924 s each on 16 vCPUs (AMD EPYC, Intel Xeon).", "r²SCAN relaxation of the stack in the DFT code, 10 runs (372 atoms): 193 to 363 s each on 16 vCPUs (AMD EPYC, Intel Xeon)."]}